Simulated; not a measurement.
{"material": "amorphous Si oxynitride with 40% N", "nominal_atomic_percent": {"N": 25.0, "O": 37.5, "Si": 37.5}, "how_its_cells_were_made": "The learned potential PET-MAD-S 1.6 cooled 6 melts of about 96 atoms (starting temperature 3600 to 4100 K) at 78 to 90 K/ps, with its pressure corrected to DFT's, to 45% of their starting temperature, and then to 300 K in a few ps. VASP, in r²SCAN+rVV10 without spin, then relaxed each glass's atoms and volume at 0 K. Springs kept the hot anions from pairing. So fast a quench leaves more disorder than a real glass has, and the composition may really crystallise or unmix.", "cell": "Number 2 of 6. One cell's values scatter about the glass's.", "atoms_in_the_cell": {"N": 24, "O": 36, "Si": 36}, "structure": {"method": "A learned potential's quench, last relaxed in r²SCAN+rVV10 by our DFT code.", "cubic_cell_side_angstrom": 10.607, "positions_angstrom": {"N": [[2.8, 6.58, 1.43], [8.84, 7.24, 4.21], [3.16, 8.3, 4.17], [0.29, 9.17, 4.26], [9.55, 0.86, 10.57], [3.68, 3.75, 8.29], [9.55, 5.29, 6.09], [1.64, 10.15, 0.37], [5.76, 8.32, 5.12], [4.27, 2.95, 3.21], [3.72, 0.55, 9.96], [3.73, 6.25, 9.32], [4.95, 3.7, 5.79], [3.95, 6.76, 6.64], [9.52, 6.07, 8.7], [8.49, 9.0, 9.09], [1.51, 5.44, 7.75], [10.07, 3.83, 10.44], [1.41, 2.01, 0.67], [0.34, 1.24, 5.15], [7.53, 3.3, 7.03], [1.02, 6.82, 3.09], [8.04, 7.6, 6.78], [4.04, 5.97, 3.94]], "O": [[5.98, 5.39, 7.8], [1.47, 7.15, 5.72], [10.6, 8.18, 7.55], [10.19, 3.42, 7.41], [7.76, 2.82, 9.89], [1.82, 9.81, 6.3], [7.48, 9.98, 5.18], [8.89, 3.12, 4.63], [5.36, 0.29, 3.74], [5.48, 6.73, 0.67], [5.84, 1.78, 8.7], [8.81, 0.71, 3.61], [10.57, 6.35, 0.54], [2.98, 0.69, 4.53], [7.01, 5.43, 5.39], [8.35, 0.98, 8.17], [5.86, 7.74, 8.81], [2.67, 1.93, 6.65], [3.48, 0.72, 2.04], [2.66, 4.44, 5.54], [0.14, 10.57, 8.36], [6.82, 2.48, 3.15], [7.22, 6.37, 2.46], [5.95, 4.32, 1.43], [0.32, 0.41, 2.44], [9.37, 8.22, 2.1], [6.41, 9.73, 7.48], [5.57, 1.85, 0.84], [6.91, 8.97, 2.74], [7.93, 5.61, 0.15], [1.06, 4.42, 1.97], [2.03, 4.52, 10.32], [2.33, 8.99, 8.59], [6.26, 10.21, 10.08], [3.89, 8.58, 0.05], [8.94, 2.69, 1.86]], "Si": [[7.97, 7.73, 2.82], [5.67, 2.9, 2.09], [4.91, 6.56, 8.13], [2.71, 0.95, 0.66], [10.37, 0.25, 3.95], [6.98, 8.85, 6.25], [8.37, 6.38, 5.58], [10.43, 5.08, 7.56], [5.36, 0.99, 10.04], [7.37, 2.26, 8.39], [2.38, 5.99, 6.42], [6.33, 4.43, 6.52], [2.79, 6.95, 3.11], [9.03, 2.52, 0.23], [6.3, 9.65, 4.08], [3.53, 3.31, 6.77], [8.4, 2.24, 3.35], [0.39, 0.57, 0.86], [9.13, 7.69, 8.12], [9.26, 0.02, 9.08], [2.73, 4.9, 8.93], [6.64, 5.73, 1.12], [4.1, 4.28, 4.4], [1.02, 9.38, 7.75], [10.28, 7.81, 3.44], [1.14, 6.01, 1.6], [1.85, 1.0, 5.63], [1.01, 3.61, 0.55], [1.7, 8.64, 5.03], [4.03, 1.19, 3.45], [9.06, 3.6, 6.18], [6.72, 9.13, 8.96], [2.89, 9.62, 9.98], [3.95, 6.97, 0.23], [9.48, 5.46, 10.29], [4.39, 7.35, 5.05]]}}, "density": {"method": "The volume that VASP's r²SCAN+rVV10 gave after the learned potential's quench.", "known_error": "It was 4% from the measured density (root mean square) in 45 oxide glasses and dense films.", "g_per_cm3": 2.68}, "thermal_conductivity": {"method": "Calculated by the harmonic theory of Allen and Feldman, in r²SCAN+rVV10 without spin, by our plane-wave PAW DFT code. That relaxed the cell's atoms again at its volume, to 0.003 eV/Å, and found its force constants by perturbation theory, at 500 eV and Γ. They were interpolated to 4×4×4 wavevectors, with the long-ranged forces of the Born charges. A mode's diffusivity sums its couplings to the others by the heat flux, and we gave that sum's delta function a Gaussian's standard deviation of 1.8 meV, which is four spacings of the lower half of the modes. The modes have Bose–Einstein statistics, and the structure is frozen at every temperature. Anharmonicity, the long free paths of sound waves, any electrons' heat and a film's interfaces are left out.", "known_error": "It usually reads low, and it failed its check on films. For about 55 bulk oxide glasses at room temperature, it gave a median 0.8 of the measured value, and 0.65 to 1.1 for eight in ten. About a quarter of those were measured as diffusivities, which we multiplied by our own heat capacities. For 19 oxide and nitride films the median was 0.8 too, but that range was 0.5 to 1.6, and it predicted the changes between one laboratory's films no better than assuming none. In–Zn and In–Ga–Zn oxides read 0.45 to 0.75, and no oxide of Hf or Zr could be checked. Other temperatures are nearly unchecked, and the cold values can be much lower still, as Si₃N₄'s was at 100 K.", "at_300_k_w_per_m_k": 1.1, "along_x_y_and_z_at_300_k_w_per_m_k": [1.19, 1.03, 1.08], "by_temperature_w_per_m_k": {"100 K": 0.459, "150 K": 0.696, "200 K": 0.87, "250 K": 0.999, "300 K": 1.1, "400 K": 1.23, "500 K": 1.32, "600 K": 1.37}}, "dielectric_response": {"method": "Perturbation theory in r²SCAN+rVV10 by our DFT code, on a shifted 2×2×2 mesh, with the ions' part from the harmonic modes at Γ. One soft mode can dominate that part in a cell.", "known_error": "These weren't themselves checked against measurements. In 356 oxide cells both constants were a median 2% above those of a method in VASP, whose static constant erred by about 25% against measured oxides. That one was 1.6 to 1.8 times too high for five of nine films with much La or Zr, and only 0.4 to 0.6 of the four highest measured constants, those of Nb₂O₅, SrTa₂O₆, LaLuO₃ and a bismuth borate.", "electronic_dielectric_constant": 2.91, "static_dielectric_constant": 5.63, "mean_born_charges_e": {"N": -2.12, "O": -1.81, "Si": 3.22}}, "run_times": ["r²SCAN+rVV10 relaxation, perturbation theory with a field and Allen–Feldman sums in our DFT code (96 atoms): 295 s on 16 vCPUs (AMD EPYC)."]}